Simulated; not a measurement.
{"formula": "Pb2ZrTiO6", "space_group": "P4mm", "property": "vacancy", "of": {"defect": "Pb vacancy", "charge": 0}, "method": {"name": "r²SCAN supercell, relaxed in a fixed cell", "program": "dft", "known_error": "In 25 pure metals the vacancy's energy was 0.3 eV from the measured one on average and up to 1.1 eV off, and five vacancies other than O's in compounds with a gap were 0.2 to 1.1 eV too low; no alloy or metallic compound was checked, and of magnetic compounds only two oxides, whose O vacancies were 0.3 and 0.9 eV too high."}, "notes": ["It is in a supercell of 80 atoms that repeats every 11.3 Å.", "In the compound the chemical potential of Pb is at most its element's, and wherever it is lower, the vacancy costs less by as much.", "Only the neutral defect was calculated, though in a crystal with a gap a charged one may cost less.", "The values leave out spin–orbit coupling.", "The remaining notes are on the crystal's structure and ground state.", "The gap in r²SCAN is typically 20 to 30% too narrow, by our tests.", "With spin–orbit coupling a gap in r²SCAN is usually too narrow, so it needn't be nearer the real one than the gap without."], "caution": "Some of these results are doubtful; see the notes after them.", "values": {"formation_energy_with_its_atom_put_in_its_element_eV": 4.49, "the_same_with_no_atom_moved_eV": 5.62, "element_as": "fcc Pb (space group Fm-3m)", "change_of_net_moment_muB": 0.0}, "structure": {"cell": {"a": 5.646, "c": 4.325}, "sites": [["Pb", "2c", 0.5, 0, 0], ["Zr", "1a", 0, 0, 0.4383], ["Ti", "1b", 0.5, 0.5, 0.4484], ["O", "1a", 0, 0, 0.8945], ["O", "1b", 0.5, 0.5, 0.8512], ["O", "4d", 0.2583, 0.2583, 0.3533]], "relaxed_in": "r²SCAN", "starting_structure": "a calculated one from the Materials Project"}, "ground_state": {"method": "r²SCAN", "program": "dft", "energy_above_hull_meV_per_atom": 21, "magnetic_order": "none"}, "notes_on_the_results": {"notes": ["A magnetic order or a slight distortion makes its Pb atoms unlike, and this is the cheapest that was calculated.", "Relaxing moves the nearest atoms: 8 O by 0.05 to 0.19 Å outwards.", "The crystal's gap in r²SCAN is 2.80 eV, and the vacancy leaves 2.0 holes in the valence band or near it. Electrons or holes crowd the band of so small a cell, and an estimate of that, 0.48 eV, has been taken off the energy. Even so, the vacancy's energy can lie 0.5 eV from a lone one's.", "Many real oxides, nitrides and halides trap a hole on one or two anions beside a cation's vacancy, and a functional without exact exchange tends to spread it. So such a vacancy's empty levels may lie much deeper in the gap, and nothing here shows that it is a shallow acceptor.", "A learned potential (PET-OMat) gave DFT its first guesses, and found no other low minimum by pushing the atoms around this vacancy. Eight further starting structures for DFT had a new bond between two of the vacancy's anions. Those gave no clearly lower form. Also relaxed: another Pb from its first guess, at the same energy (its largest move is O's 0.20 Å); Pb from a starting structure with bonded anions, 0.51 eV higher (its largest move is O's 2.37 Å and its shortest new contact is O–O at 1.47 Å); another Pb from a starting structure with bonded anions, 0.51 eV higher (its largest move is O's 2.37 Å and its shortest new contact is O–O at 1.47 Å); Pb from a starting structure with bonded anions, 0.94 eV higher; another Pb from a starting structure with bonded anions, 0.94 eV higher.", "The remaining notes are on the crystal's structure and ground state.", "The crystal's relaxation began in space group P1 with 10 atoms in the primitive cell, and ended within 0.03 Å of the higher symmetry of space group P4mm."]}, "run_times": {"this_property": ["The learned potential PET-OMat, relaxations of a supercell with a vacancy (79 atoms, 2 defect positions): 1.8 min on 16 vCPUs (AMD EPYC).", "r²SCAN relaxation in a fixed cell, 11 runs (8 k-points): from 28 s (80 atoms, 6 steps) to 2.0 min (79 atoms, 18 steps) on 16 vCPUs, summing to 14 min.", "r²SCAN single point, 26 runs (79 atoms): from 17 s (8 k-points) to 88 s (3×3×3 k-mesh) on 16 vCPUs, summing to 22 min.", "r²SCAN single point, 2 runs (10 atoms): 7 s (64 k-points) and 19 s (216 k-points) on 4 vCPUs (Intel Xeon).", "Together these used 10 vCPU-hours.", "Its runs, timed or not, include those on the perfect crystal, but not any shared ones behind its element's energy."]}}